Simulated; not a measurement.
{"formula": "MgV2O6", "space_group": "Amm2", "property": "band gap under pressure", "method": {"name": "r²SCAN, from cells of slightly less and more volume with the shape and atoms relaxed, at 0 K", "program": "dft", "known_error": "In our tests of r²SCAN on nine mostly stiff crystals without moments, the gap's dE/d ln V was on average 1.0 eV from the measured one and its dE/dP 7 meV per GPa, though a soft crystal's error per GPa can be many times that."}, "notes": ["The remaining notes are on the crystal's structure and ground state.", "In our tests on thirteen oxides of pentavalent V, the gap in r²SCAN was from 13% narrower than the measured one to 30% wider, and more often wider."], "caution": "Some of these results are doubtful; see the notes after them.", "structure": {"cell": {"a": 5.134, "b": 5.42, "c": 9.587}, "sites": [["Mg", "2a", 0, 0, 0], ["V", "2a", 0, 0, 0.3756], ["V", "2b", 0.5, 0, 0.4986], ["O", "2a", 0, 0, 0.205], ["O", "2b", 0.5, 0, 0.6624], ["O", "8f", 0.2426, 0.2228, 0.44]], "relaxed_in": "r²SCAN", "starting_structure": "a calculated one from the Materials Project"}, "values": {"gap_slope_with_pressure_meV_per_GPa": null, "gap_slope_with_log_volume_eV": null, "least_direct_gap_slope_with_log_volume_eV": -0.6, "hydrostatic_bulk_modulus_GPa": 63.4}, "ground_state": {"method": "r²SCAN", "program": "dft", "energy_above_hull_meV_per_atom": 81, "band_gap_eV": 2.36, "magnetic_order": "none"}, "notes_on_the_results": {"notes": ["With 2% less and more volume (steps of 0.02 in ln V), and the shape and atoms relaxed, the pressure changes by +1.31 and −1.23 GPa, which is a bulk modulus of 63.4 GPa. Each 1% of volume changes a by 0.20%, b by 0.20% and c by 0.60%.", "The r²SCAN gap changes by 0 meV when squeezed and by −10 meV when stretched. Those make no single slope. The squeezed side alone gives a dE/d ln V of 0.00 eV and the stretched side −0.48, and neither counts as a result.", "The least direct gap changes by +12 meV when squeezed and by −12 meV when stretched, so its dE/d ln V is −0.60 eV and its dE/dP is 9.4 meV per GPa.", "A slope of under 1 eV in the volume is within the method's error, so even its sign is unsure.", "The remaining notes are on the crystal's structure and ground state.", "The crystal lies 81 meV per atom above another structure of this formula, one built by analogy with a form of NiV₂O₆, in space group C2/c.", "Another structure of this formula, a measured one (COD 1522587) in space group C2/m, lies 68 meV per atom below the crystal."]}, "run_times": {"this_property": ["r²SCAN relaxation in a fixed cell, 6 runs (9 atoms, 300 k-points): from 10 s (2 steps) to 13 s (3 steps) on 16 vCPUs (AMD EPYC), summing to 70 s.", "r²SCAN single point with band energies, 3 runs (9 atoms, 72 k-points): from 8 s (bands at 32 k-points) to 10 s (bands at 52 k-points) on 4 vCPUs (AMD EPYC), summing to 26 s.", "Together these used 20 vCPU-minutes."]}}